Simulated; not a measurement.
{"formula": "Ba2GaSiP", "space_group": "P2_1/m", "property": "band gap", "method": {"name": "HSE06, without phonons or spin–orbit coupling, but for the values that name the coupling", "program": "dft"}, "notes": ["HSE06's band edges were sought on its k-mesh, at points where the ground state's bands lie at or near their edges, and where its own levels pointed to a narrower gap. So a place that symmetry doesn't fix is usually taken from those bands, and is only rough.", "The change that spin–orbit coupling makes to the gap is from HSE06 made self-consistent with it.", "Coordinates of k are in the reciprocal axes of the conventional cell."], "structure": {"cell": {"a": 7.799, "b": 4.313, "c": 9.863, "beta": 107.32}, "sites": [["Ba", "2e", 0.1968, 0.25, 0.4087], ["Ba", "2e", 0.2316, 0.25, 0.9568], ["Ga", "2e", 0.5155, 0.25, 0.7391], ["Si", "2e", 0.6541, 0.25, 0.2982], ["P", "2e", 0.8226, 0.25, 0.8246]], "relaxed_in": "r²SCAN+rVV10", "starting_structure": "a calculated one from the Alexandria database"}, "values": {"band_gap_eV": 0.4, "gap_type": "indirect", "valence_top_at": "Γ", "conduction_bottom_at": "near k = (0.37, 0.42, −0.28)", "least_direct_gap_eV": 0.69, "least_direct_gap_at": "Γ", "band_gap_with_spin_orbit_eV": 0.39, "least_direct_gap_with_spin_orbit_eV": 0.71}, "ground_state": {"method": "r²SCAN+rVV10", "program": "dft", "energy_above_hull_meV_per_atom": 96, "band_gap_eV": 0.12, "magnetic_order": "none"}, "notes_on_the_results": {"on_the_method": {"known_error": "In our tests on 27 semiconductors to which it gave under 1 eV, HSE06 missed the measured gap by 0.2 eV on average."}}, "run_times": {"this_property": ["HSE06 single point with band energies, 6 runs (10 atoms): from 16 s (12 k-points, bands at 5 k-points) to 32 s (48 k-points, bands at 6 k-points) on 16 vCPUs (AMD EPYC), summing to 2.5 min.", "r²SCAN+SOC single point with band energies (10 atoms, 36 k-points, with a search for the band edges over many further k-points): 19 s on 16 vCPUs (AMD EPYC).", "HSE06+SOC single point with band energies, 2 runs (10 atoms, 12 k-points): 69 s (bands at 2 k-points) and 97 s (bands at 5 k-points) on 16 vCPUs (AMD EPYC).", "r²SCAN single point, 2 runs (10 atoms): 10 s (32 k-points) and 16 s (120 k-points) on 4 vCPUs (AMD EPYC).", "r²SCAN single point with band energies (10 atoms, 72 k-points, bands at 137 k-points): 13 s on 16 vCPUs (AMD EPYC).", "r²SCAN single point with band energies, 2 runs (10 atoms, 72 k-points): 17 s (bands at 28 k-points) and 21 s (bands at 37 k-points) on 4 vCPUs (AMD EPYC).", "Together these used 97 vCPU-minutes."]}}